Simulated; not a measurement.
{"formula": "Sr2RuGaN", "space_group": "P4/mmm", "property": "orbital make-up of the electronic states", "method": {"name": "r²SCAN, with Löwdin's projections of the states", "program": "our DFT code", "known_error": "In our tests on 61 crystals, our DFT code and VASP agreed within 0.05 eV on a centre and 1 point on a share nine times in ten, but another choice of orbitals often changes a share by 10 to 60% of itself, and typically moves a centre by 0.1 eV, or by 0.3 for an early metal's d and 0.7 for a metal's p."}, "notes": ["Our DFT code projects the states on free atoms' orbitals, made orthogonal by Löwdin's method, and our own script averages over energy, so counts and shares are approximate.", "A shell's centre is the mean energy of the middle 80% of its filled states, over all its element's atoms, and its marks are the means around their 10% and 90% points. Its count includes its share of the bonds, so a formally empty shell has one too.", "What a shell has below the lowest energy that is counted, as in the 2s bands of N, O and F, is left out, so its count can be short.", "Energies are from the Fermi level, and states are counted down to −12 eV, or −17 for Ga 4s. A shell may have gaps between its marks, so its centre is a mean and needn't be a level. Weight in a distant band can pull a mark far out, and the centre too.", "Densities of states are of both spins, and are converged to about 5%, except beside narrow peaks and in dips. Those at the Fermi level are averaged over about 0.1 eV, so beside a steep edge they take in its tail.", "The rest of the states lies in shells that aren't named, such as most elements' outer s, or in no orbital, as between the atoms. Most metals' empty p shells aren't projected on, so their neighbours' counts and shares take in part of that weight.", "The empty d shell of Sr is projected on for the shares, and not for the counts.", "The d shell of Sr is wide enough to take in part of the neighbours' states, so its weight at the Fermi level can be too high."], "values": {"filled_shells": {"Ru 4d": {"electrons_per_atom": 7.1, "centre_eV": -2.02, "lower_mark_eV": -5.1, "upper_mark_eV": -0.8}, "Ga 4s": {"electrons_per_atom": 1.7, "centre_eV": -5.97, "lower_mark_eV": -6.6, "upper_mark_eV": -4.1}, "Ga 4p": {"electrons_per_atom": 2.6, "centre_eV": -1.32, "lower_mark_eV": -2.5, "upper_mark_eV": -0.3}, "N 2p": {"electrons_per_atom": 4.2, "centre_eV": -4.26, "lower_mark_eV": -6.1, "upper_mark_eV": -2.1}}, "states_at_the_fermi_level_per_eV_per_atom": 0.4, "mean_states_per_eV_per_atom_in_ranges_from_the_fermi_level": {"−1.5 to 0 eV": 0.79, "−0.3 to 0 eV": 0.43, "0 to 0.3 eV": 0.43, "0 to 1.5 eV": 0.5}, "shares_at_the_fermi_level_percent": {"Ga 4p": 34, "Ru 4d": 27, "Sr 4d": 25, "N 2p": 6, "Ga 4s": 1, "the rest": 7}, "states_at_the_fermi_level_per_eV_per_atom_of_its_element": {"Sr 4d": 0.25, "Ru 4d": 0.53, "Ga 4s": 0.026, "Ga 4p": 0.67, "N 2p": 0.13}}, "structure": {"cell": {"a": 5.371, "c": 3.805}, "sites": [["Sr", "2e", 0, 0.5, 0.5], ["Ru", "1a", 0, 0, 0], ["Ga", "1c", 0.5, 0.5, 0], ["N", "1b", 0, 0, 0.5]], "relaxed_in": "r²SCAN", "starting_structure": "a calculated one from the Alexandria database"}, "ground_state": {"method": "r²SCAN", "program": "our DFT code", "energy_above_hull_meV_per_atom": 118, "magnetic_order": "none"}, "notes_on_the_results": {"notes": ["Within 1.5 eV of the Fermi level the density of states, per eV and atom and averaged over about 0.1 eV, is highest (2.07) at −1.35 eV. It stays above half of that from −1.78 to −1.18 eV, which reaches beyond those 1.5 eV. Within 1.5 eV of the Fermi level it is lowest (0.38) at +0.05 eV."]}, "run_times": {"this_property": ["Our DFT code, r²SCAN single point with density of states, 2 runs (5 atoms, 441 k-points, 2,448-point k-mesh for the density of states): 39 to 49 s each on 4 vCPUs (Intel Xeon).", "Of these, the runs added for the analysis of the shells (methods run: r²SCAN) used 2.6 vCPU-minutes.", "Of these, the runs added for the analysis of the Fermi level (methods run: r²SCAN) used 3.3 vCPU-minutes.", "A calculation may also rest on runs that weren't added for it."]}}